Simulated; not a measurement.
{"formula": "C4H4BrN2NaO3", "space_group": "C2/c", "property": "lattice thermal conductivity", "of": {"temperature_K": 300}, "method": {"name": "the phonons' Boltzmann equation with three-phonon, four-phonon and isotope scattering, and wave-like tunnelling between branches, on forces from r²SCAN+rVV10", "program": "The DFT code, phono3py 4.13 and FourPhonon 1.3, with our own scripts for the force constants", "known_error": "In our tests near 300 K, some in PBEsol, crystals that were too anharmonic for this method or had imaginary modes came out at 0.3 to 4 times the measured value."}, "notes": ["Wavevectors q are in the reciprocal axes of the conventional cell.", "The remaining notes are on the crystal's structure and ground state.", "The gap in r²SCAN+rVV10 is typically 20 to 30% too narrow, by our tests."], "caution": "Some of these results are doubtful; see the notes after them.", "values": {"conductivity_W_per_m_K": null}, "structure": {"cell": {"a": 14.031, "b": 7.128, "c": 13.854, "beta": 103.03}, "sites": [["Na", "4e", 0, 0.1212, 0.25], ["Na", "4e", 0, 0.6339, 0.25], ["C", "8f", 0.1132, 0.1022, 0.6157], ["C", "8f", 0.1657, 0.083, 0.4599], ["C", "8f", 0.2135, 0.0473, 0.6699], ["C", "8f", 0.2246, 0.4556, 0.8915], ["O", "8f", 0.0454, 0.1258, 0.6565], ["O", "8f", 0.1535, 0.3596, 0.8571], ["O", "8f", 0.1489, 0.1151, 0.3709], ["N", "8f", 0.101, 0.1347, 0.5164], ["N", "8f", 0.2505, 0.493, 0.9917], ["H", "8f", 0.0377, 0.2005, 0.4791], ["H", "8f", 0.2044, 0.4464, 0.0349], ["H", "8f", 0.2107, 0.0359, 0.2349], ["H", "8f", 0.2483, 0.3221, 0.3021], ["Br", "8f", 0.0847, 0.3701, 0.125]], "relaxed_in": "r²SCAN+rVV10", "starting_structure": "a measured one from the Crystallography Open Database"}, "ground_state": {"method": "r²SCAN+rVV10", "program": "dft", "energy_above_hull_meV_per_atom": 88, "magnetic_order": "none"}, "notes_on_the_results": {"notes": ["The conductivity isn't settled, since the calculation gives its phonons a mean width of 12.3% of their frequencies, which is too wide for the method, whose limit is 8%. That width may be the method's error, since the crystal has stiff bonds, with phonons up to 3255 cm⁻¹, and where such bonds swing, as in a molecular ion, this method can overstate four-phonon scattering. Without four-phonon scattering, whose calculated rates are unsure once they are so high, the mean width would be 2.9%. The fitted force constants give no imaginary phonon.", "The solution itself came to 0.89 W/(m K), as a mean over directions. That and the figures below may be far off, and count as no values. In our tests, crystals that were too anharmonic mostly came out at 0.4 to 0.9 times their measured conductivities, but CuI at 4 times. The force constants were fitted to the forces in 70 randomly displaced supercells, with Born charges found by perturbation theory with r²SCAN.", "By direction, the solution came to 1.00 W/(m K) along a, 0.73 along b and 0.94 along c, and its principal values are 0.73, 0.91 and 1.01. The lowest lies along b.", "The heat capacity is 1.77 MJ/(m³ K). In displacements as large as classical thermal motion's, the cubic forces are 13% of the harmonic ones. The strongest bonds set that figure, which says little of a loosely held atom. Over all the modes, most of which carry little heat, the phonons' widths are on average 12.3% of their frequencies, and would be 2.9% without four-phonon scattering. Four-phonon collisions make 42% of the scattering of those that carry the heat.", "Half of the heat is carried by phonons below 38 cm⁻¹, and nine tenths below 85, in a spectrum that reaches 3255 and whose widest gap runs from 1782 to 2996. Half is carried by free paths of over 6.4 nm, in modes that hold 0.84% of the heat capacity. Half is carried by phonons that are faster than 1.9 km/s, and half by those that live longer than 3.2 ps. These medians follow whichever modes still carry the heat, so more scattering can raise them.", "By frequency, in steps of 20 cm⁻¹ from zero, the shares of the heat are 9, 45, 28, 7, 5 and 2%, with 5% above 120. By branch, counted from the lowest at each wavevector, the first 6 carry 22, 29, 14, 10, 5 and 4%, and the other 174 together 17%.", "These are the 8 modes with the largest shares of the heat on this mesh of 90 wavevectors, each with its number of equivalent wavevectors, its frequency, speed and lifetime, and their joint share: branch 2 at q = (1/3, 1/5, 0), ×4, 29 cm⁻¹, 2.6 km/s, 4.2 ps, 3.9%; branch 3 at q = (0, 1/5, 0), ×2, 30 cm⁻¹, 3.0 km/s, 4.6 ps, 3.7%; branch 2 at q = (1/3, 0, −1/3), ×2, 24 cm⁻¹, 2.3 km/s, 8.0 ps, 3.2%; branch 2 at q = (0, 1/5, 0), ×2, 19 cm⁻¹, 2.0 km/s, 8.7 ps, 3.0%; branch 2 at q = (1/3, 1/5, −1/3), ×4, 31 cm⁻¹, 2.1 km/s, 4.7 ps, 2.9%; branch 2 at q = (1/3, 0, 0), ×2, 22 cm⁻¹, 2.6 km/s, 5.7 ps, 2.6%; branch 1 at q = (1/3, 0, 0), ×2, 18 cm⁻¹, 2.2 km/s, 7.2 ps, 2.5%; branch 3 at q = (0, 0, 1/3), ×2, 34 cm⁻¹, 2.6 km/s, 4.5 ps, 2.3%. The modes nearest Γ also stand for the longer waves that the mesh misses, so their shares, and those of the lowest frequencies, depend on the mesh. The four-phonon rates are sampled at random, so the lifetime and share of a mode that is scattered mostly that way can be far off.", "It would be 36% higher without four-phonon scattering, the same with one isotope of each element, and the same by relaxation times, which treat every collision as resisting the flow. Tunnelling between modes gives 63% of it, or 0.56 W/(m K), which is left out of the shares of the heat above. Our own correction for the longest sound waves, which phono3py's mesh samples poorly, gives 7% of the conductivity. In grains of 100 nm, whose walls scatter every phonon, it is 0.86 W/(m K), or 97% as much. That includes 0.56 W/(m K) of tunnelling, which was calculated again with the walls' scattering added to the modes' widths. Of the heat in those grains, tunnelling aside, half is carried below 39 cm⁻¹ and nine tenths below 90, and the lowest three branches carry 62%. With tunnelling, the conductivity within such a grain is 0.97 W/(m K) along a, 0.71 along b and 0.92 along c. Tunnelling isn't calculated again for the mean values without four-phonon scattering and with one isotope of each element, but is held at 0.56 W/(m K).", "By the fitted force constants, the lowest optical mode at Γ is 41 cm⁻¹, moving the atoms mostly along b, with 53% of its kinetic energy on Br, 18% on O, 13% on C and 12% on Na; and the lowest mode of the waves that double the cell, at q = (0, 0, 1/2), is 20 cm⁻¹, moving the atoms mostly along b, with 38% of its kinetic energy on Br, 22% on O, 19% on C and 11% on Na. Under 40 cm⁻¹ the fit can be off by tens of cm⁻¹, and can hide a weak instability. A mode can be low because its atoms are heavy, so these shares needn't show which atom is held most loosely.", "At 300 K its phonons are strongly damped. Heat then also shifts their frequencies, which is left out, and can change the value by a third or more. The widths and the four-phonon share may be too high, and the conductivity too low, since the crystal has stiff bonds, with phonons up to 3255 cm⁻¹, and where such bonds swing, as in a molecular ion, this method can overstate four-phonon scattering. Hydrogen's zero-point motion is large, and its effect on the force constants is left out. In our test, r²SCAN gave LiH 1.5 times its measured conductivity, and NaH 3 times a pressed pellet's.", "A separate calculation of its harmonic spectrum, by frozen waves, found no imaginary mode at its own wavevectors.", "The remaining notes are on the crystal's structure and ground state.", "Its volume ends 5% smaller than in the measured structure from which it began."]}, "run_times": {"this_property": ["Drawing of randomly displaced supercells: 12 s on 4 vCPUs (Intel Xeon).", "r²SCAN+rVV10 single point, 74 runs: from 6 s (180 atoms, 2 k-points) to 58 s (300 atoms, 2 k-points) on 16 vCPUs, summing to 26 min.", "r²SCAN DFPT permittivity and Born charges with their ground state (60 atoms, 16 k-points, further k-points of its own for the field's response): 52 s on 16 vCPUs (Intel Xeon).", "phono3py and FourPhonon, phonon Boltzmann transport with three-phonon scattering and randomly sampled four-phonon processes, after a fit of force constants to given forces (60 atoms, 90 three-phonon q-points): 31 min on 32 vCPUs (AMD EPYC).", "Together these used 24 vCPU-hours."]}}